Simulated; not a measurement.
{"formula": "CeGaSbO6", "space_group": "P-31c", "property": "spin–orbit splittings at the band edges", "method": {"name": "r²SCAN with spin–orbit coupling", "program": "dft", "known_error": "In our tests on 11 semiconductors with no atom heavier than tellurium, r²SCAN's split-off energies were typically 5% under the measured ones (in Carrier and Wei, arXiv:cond-mat/0403409), while its gaps are usually too narrow, and its spin splittings have had only one test against measurement (Sakano et al., arXiv:1205.3005)."}, "notes": ["The bands, and so the gap, were made self-consistent with spin–orbit coupling, with no atom moved.", "The crystal has an inversion, which with time reversal keeps every level twofold, so no band's spins are split.", "Coordinates of k are in the reciprocal axes of the conventional cell.", "The remaining notes are on the crystal's structure and ground state.", "The gap in r²SCAN is typically 20 to 30% too narrow, by our tests."], "structure": {"cell": {"a": 5.147, "c": 9.815}, "sites": [["Ce", "2b", 0, 0, 0], ["Ga", "2c", "1/3", "2/3", 0.25], ["Sb", "2d", "2/3", "1/3", 0.25], ["O", "12i", 0.0001, 0.3573, 0.6388]], "relaxed_in": "r²SCAN", "starting_structure": "a calculated one from the Alexandria database"}, "values": {"r²SCAN_gap_without_the_coupling_eV": 1.86, "r²SCAN_gap_with_the_coupling_eV": 1.77, "valence_top_at": "near k = (0.17, 0.15, 0.14)", "conduction_bottom_at": "Γ", "valence_spin_splitting_meV": 0, "valence_spin_splitting_coefficient_α_eV_Å": 0, "conduction_spin_splitting_meV": 0, "conduction_spin_splitting_coefficient_α_eV_Å": 0}, "ground_state": {"method": "r²SCAN", "program": "dft", "energy_above_hull_meV_per_atom": 46, "magnetic_order": "none"}, "notes_on_the_results": {"notes": ["Without the coupling, neither edge is a threefold level that lies clear of the other bands, so no split-off energy is given."]}, "run_times": {"this_property": ["r²SCAN+SOC single point with band energies (18 atoms, 48 k-points, with a search for the band edges over many further k-points): 7 s on 16 vCPUs (AMD EPYC)."]}}